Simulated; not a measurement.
{"formula": "Nb3FeB7", "space_group": "Cmcm", "property": "electric field gradients and quadrupole couplings", "method": {"name": "r²SCAN", "program": "dft", "known_error": "In our tests on 74 crystals, 83 quadrupole couplings of various elements lay typically 10% from the measured ones, and within 25% four times in five, though small ones can be far off."}, "notes": ["The gradients are for atoms at rest. Vzz is the tensor's principal value of largest size. A coupling is the size of eQVzz/h, for the isotope's tabulated quadrupole moment Q (Stone, IAEA, INDC(NDS)-0833, 2021). A site's number counts its element's sites in the structure's order.", "The remaining notes are on the crystal's structure and ground state.", "r²SCAN puts the magnetic metals Cr, Fe and Co too low in energy beside many of their compounds, so one that has been made can seem unstable, most of all where that element is among its competing phases."], "caution": "Some of these results are doubtful; see the notes after them.", "values": {"sites": {"Nb1": {"Vzz_1e21_V_per_m2": 2.08, "asymmetry": 0.61, "isotope": "93Nb", "quadrupole_coupling_size_MHz": 16.1, "highest_NQR_line_MHz": 2.6}, "Nb2": {"Vzz_1e21_V_per_m2": -2.13, "asymmetry": 0.3, "isotope": "93Nb", "quadrupole_coupling_size_MHz": 16.5, "highest_NQR_line_MHz": 2.73}, "Fe": {"Vzz_1e21_V_per_m2": -1.75, "asymmetry": 0.46}, "B1": {"Vzz_1e21_V_per_m2": -0.36, "asymmetry": 0.59, "Vzz_axis": "along c", "isotope": "11B", "quadrupole_coupling_size_MHz": 0.355, "highest_NQR_line_MHz": 0.187}, "B2": {"Vzz_1e21_V_per_m2": -0.43, "asymmetry": 0.4, "Vzz_axis": "at 14° to its shortest bond (to B)", "isotope": "11B", "quadrupole_coupling_size_MHz": 0.425, "highest_NQR_line_MHz": 0.218}, "B3": {"Vzz_1e21_V_per_m2": -0.33, "asymmetry": 0.91, "Vzz_axis": "towards a neighbouring B", "isotope": "11B", "quadrupole_coupling_size_MHz": 0.324, "highest_NQR_line_MHz": 0.183}, "B4": {"Vzz_1e21_V_per_m2": -0.28, "asymmetry": 0.25, "Vzz_axis": "at 15° to its shortest bond (to B)", "isotope": "11B", "quadrupole_coupling_size_MHz": 0.278, "highest_NQR_line_MHz": 0.141}}}, "structure": {"cell": {"a": 3.166, "b": 14.317, "c": 8.772}, "sites": [["Nb", "4c", 0, 0.2479, 0.25], ["Nb", "8f", 0, 0.1067, 0.5542], ["Fe", "4c", 0, 0.0491, 0.25], ["B", "4c", 0, 0.4342, 0.25], ["B", "8f", 0, 0.2728, 0.533], ["B", "8f", 0, 0.3681, 0.6513], ["B", "8f", 0, 0.485, 0.5945]], "relaxed_in": "r²SCAN", "starting_structure": "a calculated one from the Alexandria database"}, "ground_state": {"method": "r²SCAN", "program": "dft", "energy_above_hull_meV_per_atom": 22, "magnetic_order": "none"}, "notes_on_the_results": {"notes": ["By Löwdin's projections, B1's p orbital along the axis of Vzz holds 0.86 electrons, and the two across it 0.88 each on average; B2's p orbital along the axis of Vzz holds 0.87 electrons, and the two across it 0.86 each on average; B3's p orbital along the axis of Vzz holds 0.87 electrons, and the two across it 0.88 each on average. These counts move charge from anions to cations, so they compare only between sites with like neighbours, and to about 0.03 electron. In our tests an imbalance of under 0.2 electron followed the gradient poorly.", "At Nb1, Nb2 and Fe, a coarser mesh of k-points may change the gradient by up to a quarter, or by 0.04 × 10²¹ V/m² where it is small.", "Where the asymmetry is near 1, Vzz's sign and axis say little."]}, "run_times": {"this_property": ["r²SCAN single point with electric field gradients, 2 runs (22 atoms): 20 s (540 k-points) and 21 s (1,120 k-points) on 16 vCPUs.", "r²SCAN single point (22 atoms, 480 k-points): 16 s on 16 vCPUs (AMD EPYC).", "Together these used 15 vCPU-minutes."]}}